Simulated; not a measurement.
{"formula": "Hf4BSe5", "space_group": "C2/m", "property": "plasma frequency and Fermi velocity", "method": {"name": "r²SCAN", "program": "The DFT code and BoltzTraP2 26.3.1", "known_error": "In our tests on 28 metals, its plasma frequencies missed the measured ones by 13% in the median and were mostly too high, most of all in the magnets Fe and FeSn, at 1.7 and 2.6 times the measured."}, "notes": ["BoltzTraP2 interpolated the bands from 262 irreducible k-points. The sums over the Fermi surface are at 300 K, without spin–orbit coupling. The plasma frequency is Drude's, unscreened. All electrons are taken to have one mean free path λ, which isn't calculated. Correlations that make electrons heavier are left out."], "structure": {"cell": {"a": 16.208, "b": 3.645, "c": 7.433, "beta": 102.44}, "sites": [["Hf", "4i", 0.1514, 0, 0.0759], ["Hf", "4i", 0.5001, 0, 0.2246], ["B", "2a", 0, 0, 0], ["Se", "2c", 0, 0, 0.5], ["Se", "4i", 0.3303, 0, 0.1774], ["Se", "4i", 0.3344, 0, 0.665]], "relaxed_in": "r²SCAN", "starting_structure": "a calculated one from the Alexandria database"}, "values": {"plasma_frequency_eV": 2.67, "rms_fermi_velocity_1e5_m_per_s": 4.83, "resistivity_times_mean_free_path_1e-16_ohm_m2": 35.8, "lowest_plasma_frequency_eV": 1.94, "highest_plasma_frequency_eV": 3.49, "resistivity_times_mean_free_path_along_best_axis_1e-16_ohm_m2": 22.6, "resistivity_times_mean_free_path_along_worst_axis_1e-16_ohm_m2": 62.3}, "ground_state": {"method": "r²SCAN", "program": "dft", "energy_above_hull_meV_per_atom": 39, "magnetic_order": "none"}, "notes_on_the_results": {"notes": ["The plasma frequency is 3.49 eV along b, 2.32 at 2° from the normal to the bc plane and 1.94 at 2° from c, with a root mean square of 2.67. On their own k-mesh, these sums have 0.25 states per eV and atom at the Fermi level.", "The resistivity times λ is 22.6 × 10⁻¹⁶ Ω m² along b, 42.6 at 5° from the normal to the bc plane and 62.3 at 5° from c, with a harmonic mean of 35.8."]}, "run_times": {"this_property": ["r²SCAN single point with band energies, 3 runs (10 atoms, 240 k-points): from 11 s (bands at 112 k-points) to 21 s (bands at 320 k-points) on 16 vCPUs (AMD EPYC), summing to 47 s.", "BoltzTraP2, band interpolation and Boltzmann transport, 2 runs (10 atoms, 4 bands): 2 s (112 irreducible k-points) and 3 s (262 irreducible k-points) on 4 vCPUs (Intel Xeon).", "Together these used 13 vCPU-minutes."]}}